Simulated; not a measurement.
{"formula": "Sc4Fe2Ga5", "space_group": "P2/m", "property": "electric field gradients and quadrupole couplings", "method": {"name": "r²SCAN", "program": "dft", "known_error": "In our tests on 74 crystals, none a known magnet or with a U, 83 quadrupole couplings lay typically 10% from the measured ones, but small ones can be far off, and in four salts with nearly degenerate d orbitals Fe's Mössbauer splittings were mostly 1.6 to 3 times too large."}, "notes": ["The gradients are for atoms at rest. Vzz is the tensor's principal value of largest size. A coupling is the size of eQVzz/h, for the isotope's tabulated quadrupole moment Q (Stone, IAEA, INDC(NDS)-0833, 2021). A site's number counts its element's sites in the structure's order.", "The gradients are those of the magnetic state, whose order, uneven filling of the orbitals or slight distortion can give a site a gradient or an asymmetry that the structure's symmetry forbids. Where it makes a site's atoms differ, the largest is given. An NQR line leaves out the hyperfine field of that order, which would split it.", "The remaining notes are on the crystal's structure and ground state.", "r²SCAN puts the magnetic metals Cr, Fe and Co too low in energy beside many of their compounds, so one that has been made can seem unstable, most of all where that element is among its competing phases.", "r²SCAN can give a metal moments that are too large, or that the real one lacks, and can choose the wrong order."], "caution": "Some of these results are doubtful; see the notes after them.", "structure": {"cell": {"a": 6.831, "b": 3.232, "c": 8.787, "beta": 95.11}, "sites": [["Sc", "2m", 0.244, 0, 0.5558], ["Sc", "2m", 0.3381, 0, 0.1326], ["Fe", "2n", 0.4423, 0.5, 0.3738], ["Ga", "1b", 0, 0.5, 0], ["Ga", "2n", 0.0663, 0.5, 0.3009], ["Ga", "2n", 0.3099, 0.5, 0.8379]], "relaxed_in": "r²SCAN", "starting_structure": "a guess, made by putting other elements into a structure that a learned potential had relaxed, and scaling its cell"}, "values": {"sites": {"Sc1": {"Vzz_1e21_V_per_m2": 1.78, "asymmetry": 0.35, "isotope": "45Sc", "quadrupole_coupling_size_MHz": 9.45, "highest_NQR_line_MHz": 2.0}, "Sc2": {"Vzz_1e21_V_per_m2": 1.26, "asymmetry": 0.16, "isotope": "45Sc", "quadrupole_coupling_size_MHz": 6.71, "highest_NQR_line_MHz": 1.43}, "Fe": {"Vzz_1e21_V_per_m2": 3.78, "asymmetry": 0.29}, "Ga1": {"Vzz_1e21_V_per_m2": -8.02, "asymmetry": 0.73, "Vzz_axis": "at 52° to its shortest bond (to Ga)", "isotope": "69Ga", "quadrupole_coupling_size_MHz": 33.2, "highest_NQR_line_MHz": 18.0}, "Ga2": {"Vzz_1e21_V_per_m2": -7.36, "asymmetry": 0.83, "Vzz_axis": "at 24° to its shortest bond (to Fe)", "isotope": "69Ga", "quadrupole_coupling_size_MHz": 30.4, "highest_NQR_line_MHz": 16.9}, "Ga3": {"Vzz_1e21_V_per_m2": -6.09, "asymmetry": 0.98, "isotope": "69Ga", "quadrupole_coupling_size_MHz": 25.2, "highest_NQR_line_MHz": 14.4}}}, "ground_state": {"method": "r²SCAN", "program": "dft", "energy_above_hull_meV_per_atom": 162, "magnetic_order": "antiferromagnetic"}, "notes_on_the_results": {"notes": ["By Löwdin's projections, Ga1's p orbital along the axis of Vzz holds 0.89 electrons, and the two across it 0.67 each on average; Ga2's p orbital along the axis of Vzz holds 0.94 electrons, and the two across it 0.76 each on average; Ga3's p orbital along the axis of Vzz holds 0.92 electrons, and the two across it 0.76 each on average. These counts move charge from anions to cations, so they compare only between sites with like neighbours, and to about 0.03 electron. In our tests such counts followed large changes of a gradient, but not always those of about 10%.", "At Sc1, Sc2 and Fe, a coarser mesh of k-points may change the gradient by up to a quarter, or by 0.04 × 10²¹ V/m² where it is small.", "Where the asymmetry is near 1, Vzz's sign and axis say little."]}, "run_times": {"this_property": ["r²SCAN single point with electric field gradients, 2 runs (22 atoms, spin-polarised): 62 s (240 k-points) and 2.3 min (540 k-points) on 16 vCPUs (AMD EPYC).", "r²SCAN single point (22 atoms, 240 k-points, spin-polarised): 78 s on 16 vCPUs (AMD EPYC).", "Together these used 75 vCPU-minutes."]}}